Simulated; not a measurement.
{"formula": "MgB2C2", "space_group": "Cmce", "property": "point defect", "of": {"defect": "V on Mg's site", "site": ["Mg", "8d", 0.1523, 0, 0]}, "method": {"name": "HSE06 supercell at one k-point, with the atoms held where r²SCAN left them after a search in PBEsol, and corrected for its size", "program": "VASP 6.6.1, with our DFT code for the band gap and the permittivities, our DFT code for the step to the valence-band top, and pydefect 0.10.1 for the correction", "known_error": "Twelve levels of V to Ni in five semiconductors, none an oxide or halide, lay 0.2 eV too near the valence band on average and up to 0.75. Any check of this hybrid's levels against measurement, here or in the notes, used r²SCAN's step from the supercell's highest filled level to the valence-band top. None was repeated with the hybrid's own step, which is used here. That step is calculated in our DFT code, and is taken to be the same in VASP."}, "notes": ["Where V has a partly filled d or f shell, its levels are less sure, since its structures and spins are r²SCAN's, and a hybrid too can misplace such a shell.", "Only the nearest neighbours are listed, so longer bonds may be left out.", "The remaining notes are on the crystal's structure and ground state.", "The gap in r²SCAN is typically 20 to 30% too narrow, by our tests."], "caution": "Some of these results are doubtful; see the notes after them.", "values": {"host_band_gap_eV": 1.89, "stable_charges": [1, 0, -1], "transition_levels": [{"charges": "+1/0", "above_valence_band_eV": 0.22, "below_conduction_band_eV": 1.67}, {"charges": "0/-1", "above_valence_band_eV": 1.87, "below_conduction_band_eV": 0.02}]}, "structure": {"cell": {"a": 10.881, "b": 9.429, "c": 7.413}, "sites": [["Mg", "8d", 0.1523, 0, 0], ["Mg", "8f", 0, 0.221, 0.4893], ["B", "8e", 0.25, 0.0941, 0.25], ["B", "8f", 0, 0.0883, 0.2242], ["B", "16g", 0.1278, 0.1592, 0.7448], ["C", "8e", 0.25, 0.4267, 0.25], ["C", "8f", 0, 0.0795, 0.7696], ["C", "16g", 0.1245, 0.1746, 0.2238]], "relaxed_in": "r²SCAN", "starting_structure": "a calculated one from the Materials Project"}, "ground_state": {"method": "r²SCAN", "program": "our DFT code", "energy_above_hull_meV_per_atom": 0, "magnetic_order": "none"}, "notes_on_the_results": {"notes": ["Charges from +3 to −3 were calculated, in a supercell of 120 atoms whose images lie 10.3 Å apart. There, at one mean-value k-point, away from Γ, VASP relaxed 37 defect structures with PBEsol, and then, with r²SCAN, the best at each charge that the defect held. A relaxation stops, often at its first step in the second functional, once it is predicted to gain under 4 meV more in the first or 8 meV in the second, and that gain is counted. One that runs out of steps may have up to 50 meV left. The size correction (after Kumagai and Oba) uses a static permittivity of 9.4 to 14.5 by axis. Of two sites it is on the one that is lowest at a charge of +3, by 0.64 eV in PBEsol. Its other charges were started only there, and on another site its levels may differ.", "VASP then ran HSE06 on five of the defect's structures and on the perfect cell, with the atoms held. Those are the states that were stable in r²SCAN or might become so, and the hybrid hasn't tested any other charge. The valence-band top is the perfect cell's highest level, moved by HSE06's own step from its k-point to the true top, and the gap of 1.9 eV is HSE06's by our DFT code. The step from the perfect cell's highest filled level to the valence-band top is 0.09 eV, by two HSE06 runs in our DFT code on r²SCAN's structures: the perfect supercell at its one k-point, and the crystal's own cell on a k-mesh. Having only one k-point shifts that level, usually downwards through the exact exchange, and counting the step from it cancels that error.", "As the Fermi level rises through the gap, the defect's charge goes from +1 to 0, then −1. (+1/0) lies 0.22 eV above the valence-band top and 1.67 eV below the conduction-band bottom. (0/−1) lies 1.87 eV above the valence-band top and 0.02 eV below the conduction-band bottom.", "Counting from the valence-band top, the study from r²SCAN's energies, in the same gap, has (+2/+1) at 0.00 eV; (+1/0) at 0.46 eV; (0/−1) at 1.86 eV.", "At a charge of +1, with two unpaired electrons and 89% of the atoms' spin on one V, it has 6 C at 2.23 to 2.36 Å and 6 B at 2.33 to 2.40 Å, where Mg had 6 C at 2.25 to 2.49 Å and 6 B at 2.31 to 2.49 Å. At a charge of 0, with three unpaired electrons and 90% of the atoms' spin on one V, it has 6 C at 2.29 to 2.37 Å and 6 B at 2.35 to 2.41 Å, where Mg had 6 C at 2.25 to 2.49 Å and 6 B at 2.31 to 2.49 Å. At a charge of −1, with two unpaired electrons and 86% of the atoms' spin on one V, it has 6 C at 2.30 to 2.39 Å and 6 B at 2.33 to 2.40 Å, where Mg had 6 C at 2.25 to 2.49 Å and 6 B at 2.31 to 2.49 Å.", "In HSE06 some of the charge is in a band at a charge of +2, so that state is left out.", "The level (0/−1) lies so near the conduction-band bottom that the charge −1 may not be stable."]}, "run_times": {"this_property": ["Our DFT code, r²SCAN single point (40 atoms, 32 k-points): 12 s on 4 vCPUs (AMD EPYC).", "Our DFT code, HSE06 single point with band energies (40 atoms, 48 k-points, bands at 3 k-points): 4.1 min on 16 vCPUs (AMD EPYC).", "Our DFT code, r²SCAN single point with band energies (40 atoms, 48 k-points, bands at 4 k-points): 7 s on 16 vCPUs (AMD EPYC).", "Our DFT code, r²SCAN DFPT Γ-point phonons, permittivity and Born charges with their ground state (40 atoms, 72 k-points, further k-points of its own for the field's response): 3.1 min on 16 vCPUs (AMD EPYC).", "pydefect, finite-size charge corrections, 43 runs: 2 to 4 s each on 4 vCPUs, summing to 2.1 min.", "Our DFT code, HSE06 single point of the perfect supercell for the step to the valence-band top (120 atoms, 1 k-point): 35 s on 16 vCPUs (Intel Xeon).", "Our DFT code, HSE06 single point with band edges for the step to the valence-band top (40 atoms, 64 k-points): 70 s on 16 vCPUs (Intel Xeon).", "Its runs, timed or not, include those on the perfect crystal, and the semilocal search for the defect's structures."]}}